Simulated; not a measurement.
{"formula": "K2AcSbTe4", "space_group": "P2/m", "property": "relaxed structure and formation energy", "method": {"name": "r²SCAN+rVV10", "program": "dft", "known_error": "On compounds with a large volume per atom in our tests, it missed measured formation enthalpies by 0.06 eV per atom and volumes by 1.7% on average."}, "notes": ["A learned potential took the relaxation's first steps, and DFT finished it. No distortion of lower symmetry was looked for, except any that an order of spins or orbitals brings, so the crystal may be unstable against one.", "The values with spin–orbit coupling rest on a further run, with no atom moved. All the others leave it out.", "The hull is built from a list of measured and predicted phases of these elements, in the same method. Most of those were relaxed by a learned potential and then loosely by DFT, which in a few left the potential's cell as it was.", "A label such as K1 counts that element's sites, in the structure's order.", "The formation energy is relative to bcc K, fcc Ac, rhombohedral Sb and trigonal Te.", "Our list of phases has no other structure of this formula, so none was compared.", "Actinium has no stable isotope, so this crystal is radioactive.", "The gap in r²SCAN+rVV10 is typically 20 to 30% too narrow, by our tests.", "With spin–orbit coupling a gap in r²SCAN+rVV10 is usually too narrow, so it needn't be nearer the real one than the gap without."], "values": {"formation_energy_eV_per_atom": -1.156, "energy_above_hull_meV_per_atom": 29, "cohesive_energy_eV_per_atom": 3.47, "band_gap_eV": 1.38, "gap_is_direct": false, "least_direct_gap_eV": 1.63, "density_g_per_cm3": 5.1, "volume_Å3_per_atom": 38.14, "magnetic_order": "none", "formation_energy_with_spin_orbit_eV_per_atom": -1.148, "band_gap_with_spin_orbit_eV": 1.21, "least_direct_gap_with_spin_orbit_eV": 1.38, "dimensions_of_bonding": 3, "is_polar": false, "nearest_neighbours_Å": {"Sb–Te": 3.13, "Ac–Te": 3.3, "K–Te": 3.45}, "neighbours": {"K1": "6 Te (4 at 3.61 and 2 at 3.62 Å) [KTe₆ octahedron, angles 80 to 100°]", "K2": "6 Te (4 at 3.45 and 2 at 3.46 Å) [KTe₆ octahedron, angles 80 to 100°]", "Ac": "6 Te (4 at 3.30 and 2 at 3.31 Å) [AcTe₆ octahedron, angles 84 to 96°]", "Sb": "6 Te (2 at 3.13 and 4 at 3.14 Å) [SbTe₆ octahedron, angles 85 to 95°]", "Te1": "1 Sb at 3.13 Å, 2 Ac at 3.30 Å and 3 K (2 at 3.45 and 1 at 3.62 Å)", "Te2": "2 Sb at 3.14 Å, 1 Ac at 3.31 Å and 3 K (1 at 3.46 and 2 at 3.61 Å)"}, "lowest_mixture_of_other_formulas": [{"formula": "KAcTe2", "space_group": "R-3m", "share_of_atoms": 0.5, "formation_energy_eV_per_atom": -1.76, "structure_is_by_analogy": true}, {"formula": "KSbTe2", "space_group": "R-3m", "share_of_atoms": 0.5, "formation_energy_eV_per_atom": -0.611, "structure_is_by_analogy": true}], "energy_above_that_mixture_meV_per_atom": 29}, "structure": {"cell": {"a": 8.08, "b": 4.645, "c": 8.559, "beta": 108.24}, "sites": [["K", "1a", 0, 0, 0], ["K", "1e", 0.5, 0.5, 0], ["Ac", "1f", 0, 0.5, 0.5], ["Sb", "1g", 0.5, 0, 0.5], ["Te", "2m", 0.2583, 0, 0.723], ["Te", "2n", 0.2788, 0.5, 0.2868]], "relaxed_in": "r²SCAN+rVV10", "before_relaxation": {"source": "a calculated one from the Alexandria database", "space_group": "P2/m", "cell": {"a": 8.15, "b": 4.694, "c": 8.706, "beta": 108.15}, "sites": [["K", "1a", 0, 0, 0], ["K", "1e", 0.5, 0.5, 0], ["Ac", "1f", 0, 0.5, 0.5], ["Sb", "1g", 0.5, 0, 0.5], ["Te", "2m", 0.2563, 0, 0.7184], ["Te", "2n", 0.2798, 0.5, 0.2911]]}}, "notes_on_the_results": {"notes": ["Through its 6 Te, Ac shares edges with 2 Ac and 4 Sb. Through its 6 Te, Sb shares edges with 4 Ac and 2 Sb. That count leaves out K.", "No moments survive from a start with parallel spins.", "The band gap is indirect, from the zone-boundary point k = (0, 0.5, 0) to the zone-boundary point k = (0.5, 0, 0). The least direct gap lies at the zone-boundary point k = (0.5, 0, 0). Here k is in the reciprocal axes of the conventional cell."]}, "run_times": {"relaxation_and_ground_state": ["The learned potential PET-MAD, first guess at the structure, which DFT may not use (8 atoms): 11 s on 4 vCPUs (AMD EPYC).", "r²SCAN+rVV10 single point, 2 runs (8 atoms): 46 s (24 k-points) and 1.9 min (32 k-points, spin-polarised) on 4 vCPUs (Intel Xeon).", "r²SCAN+rVV10 relaxation (8 atoms, 32 k-points, 8 steps): 4.8 min on 4 vCPUs (Intel Xeon).", "r²SCAN+rVV10 relaxation (8 atoms, 140 k-points, 2 steps): 26 s on 16 vCPUs (Intel Xeon).", "r²SCAN+rVV10 single point with band energies, 2 runs (8 atoms, 32 k-points): 15 s (bands at 89 k-points) and 16 s (bands at 61 k-points) on 16 vCPUs (Intel Xeon).", "r²SCAN+rVV10+SOC single point with band energies, 2 runs (8 atoms, 24 k-points): 74 s (bands at 13 k-points) and 9.4 min (with a search for the band edges over many further k-points) on 16 vCPUs (Intel Xeon).", "Together these used 3.6 vCPU-hours."]}}